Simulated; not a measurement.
{"material": "monolayer GaSe on As(0001)", "family": "contacts to monolayer semiconductors", "design": {"channel": "GaSe", "contact": "As", "face": null}, "system": "monolayer GaSe on As(0001)", "channel": "GaSe", "contact": "As", "contact_structure": "arsenic type", "contact_face": "(0001)", "method": "One unstrained sheet on a slab of the contact, relaxed in r²SCAN+rVV10 by our DFT code, with 0.1 eV of Gaussian smearing, from a structure that the learned potential PET-MAD had chosen and relaxed. The free sheet's HSE06 band edges, with spin–orbit shifts from r²SCAN in VASP, are placed by the electrostatic potential at the sheet's innermost atoms. The values are the cells' weighted mean.", "check_against_measurements": {"summary": "Against published spectra of 18 monolayers on clean conductors (such as those of Bruix et al.), hole barriers were 0.20 eV off (root mean square, and 0.64 at worst), and the change from one channel to another 0.13 eV off, while three monolayer transistors' electron barriers (Xing et al. and Liu et al.) were 0.16 to 0.63 eV under the calculated ones. The change from one contact to another is much less sure: in those spectra it was 0.23 eV off, no better than predicting no change (0.20), and in devices, mostly of thicker flakes that were calculated as one sheet, it was 0.34 eV off against 0.42, a gain that rests on one laboratory's series, with only 5 of 14 large calculated changes measured at half their size or more. One more measured contact gave no result, as its relaxation didn't settle. A later comparison, with one spectrum each of MoSSe, WSSe, PtTe₂, phosphorene, arsenene and PbI₂ (such as that of Sakano et al.), was worse: their hole barriers were 0.38 eV off (0.73 for phosphorene), and a change of channel 0.41 eV, against 0.73 for predicting none. Beyond those, only the dichalcogenides of Mo and W, PtSe₂, InSe and GaSe were compared. The other properties, the metallic compounds and most of the other contacts weren't.", "properties": {"electron barrier": {"bar": "missed, with an error of 0.23 eV in a change of contact in spectra, against 0.20 for predicting no change, though it met the bar in devices and, over all the spectra, for a change of channel", "least_change_taken_as_resolved": "0.45 eV"}, "hole barrier": {"bar": "missed, with an error of 0.23 eV in a change of contact in spectra, against 0.20 for predicting no change, though it met the bar in devices and, over all the spectra, for a change of channel", "least_change_taken_as_resolved": "0.45 eV"}}, "failed": {"a barrier's change between two contacts, against spectra": "an error in a change of 0.23 eV, against a bar of 0.40 and 0.20 for predicting no change, though it beat that against devices"}}, "limits": "This is an ideal, clean and static contact to an undoped sheet, unlike a metal that is evaporated straight onto one. The free sheet's edges are moved rigidly, which leaves out the contact's screening of the gap and the mixing of their states. Barriers read from transistors can be far lower. Only pure Fe, Co and Ni have spin, and no charge density wave is looked for, though a contact's free top layer can relax into one. The sheet can shift one thin slab's work function by up to about 0.3 eV.", "definitions": "The electron barrier is the sheet's conduction edge less the Fermi level, and the hole barrier the Fermi level less its valence edge. The spacing is between the two facing planes of atoms. The work of separation parts the two without letting either relax.", "free_sheet": {"structure": "GaSe type", "lattice_A": [3.75, 3.75], "ionisation_energy_eV": 6.312, "electron_affinity_eV": 3.324}, "values": {"electron_barrier_eV": 0.892, "hole_barrier_eV": 2.096, "work_function_of_slab_underside_eV": 4.405, "vacuum_level_change_on_adding_sheet_eV": -0.18, "rigid_work_of_separation_J_per_m2": 0.276, "spacing_between_outer_planes_A": 3.164}, "cells": [{"contact_thickness": "6 planes", "contact_strains": [-0.0023, -0.0023], "area_A2": 12.18, "weight": 0.5, "values": {"electron_barrier_eV": 0.875, "hole_barrier_eV": 2.113, "work_function_of_slab_underside_eV": 4.384, "vacuum_level_change_on_adding_sheet_eV": -0.176, "rigid_work_of_separation_J_per_m2": 0.273, "spacing_between_outer_planes_A": 3.17}, "largest_force_eV_per_A": 0.002, "structure_from_learned_potential": {"cell_A": [[3.75, 0.0, 0.0], [-1.875, 3.248, 0.0], [0.0, 0.0, 31.505]], "symbols": ["Ga", "Ga", "Se", "Se", "As", "As", "As", "As", "As", "As"], "positions_A": [[3.761, 0.044, 23.336], [3.753, 0.014, 20.888], [3.761, 2.21, 24.505], [3.754, 2.18, 19.721], [-0.009, 0.011, 16.531], [1.867, 1.092, 15.228], [0.0, 2.165, 12.403], [-1.875, 3.248, 11.098], [1.875, 1.083, 8.308], [0.0, 2.165, 7.0]]}, "structure_after_dft": {"cell_A": [[3.75, 0.0, 0.0], [-1.875, 3.248, 0.0], [0.0, 0.0, 31.505]], "symbols": ["Ga", "Ga", "Se", "Se", "As", "As", "As", "As", "As", "As"], "positions_A": [[3.752, 0.014, 22.982], [3.752, 0.013, 20.55], [3.752, 2.179, 24.142], [3.752, 2.178, 19.389], [0.001, 0.002, 16.219], [1.876, 1.085, 14.925], [0.0, 2.165, 12.634], [-1.875, 3.248, 11.355], [1.875, 1.083, 9.056], [0.0, 2.165, 7.762]]}}, {"contact_thickness": "8 planes", "contact_strains": [-0.0023, -0.0023], "area_A2": 12.18, "weight": 0.5, "values": {"electron_barrier_eV": 0.91, "hole_barrier_eV": 2.078, "work_function_of_slab_underside_eV": 4.426, "vacuum_level_change_on_adding_sheet_eV": -0.183, "rigid_work_of_separation_J_per_m2": 0.279, "spacing_between_outer_planes_A": 3.158}, "largest_force_eV_per_A": 0.002, "structure_from_learned_potential": {"cell_A": [[3.75, 0.0, 0.0], [-1.875, 3.248, 0.0], [0.0, 0.0, 35.872]], "symbols": ["Ga", "Ga", "Se", "Se", "As", "As", "As", "As", "As", "As", "As", "As"], "positions_A": [[3.75, -0.035, 27.704], [3.751, -0.038, 25.256], [3.751, 2.131, 28.872], [3.752, 2.127, 24.091], [0.02, -0.039, 20.894], [1.895, 1.043, 19.591], [0.0, 2.165, 16.699], [-1.875, 3.248, 15.392], [1.875, 1.083, 12.568], [0.0, 2.165, 11.263], [-1.875, 3.248, 8.311], [1.875, 1.083, 7.0]]}, "structure_after_dft": {"cell_A": [[3.75, 0.0, 0.0], [-1.875, 3.248, 0.0], [0.0, 0.0, 35.872]], "symbols": ["Ga", "Ga", "Se", "Se", "As", "As", "As", "As", "As", "As", "As", "As"], "positions_A": [[3.754, -0.016, 27.056], [3.754, -0.015, 24.624], [3.754, 2.149, 28.216], [3.754, 2.15, 23.463], [0.001, -0.002, 20.305], [1.876, 1.08, 19.017], [0.0, 2.165, 16.712], [-1.875, 3.248, 15.435], [1.875, 1.083, 13.143], [0.0, 2.165, 11.866], [-1.875, 3.248, 9.547], [1.875, 1.083, 8.256]]}}], "run_times": ["starting structure from the learned potential PET-MAD, 2 runs (10 to 12 atoms): 17 to 34 s each on 16 vCPUs (AMD EPYC).", "r²SCAN+rVV10 relaxation in our DFT code, 2 runs (10 to 12 atoms): 127 to 210 s each on 16 vCPUs (AMD EPYC, Intel Xeon).", "r²SCAN+rVV10 single point in our DFT code, 2 runs (10 to 12 atoms): 35 to 55 s each on 16 vCPUs (Intel Xeon).", "r²SCAN+rVV10 single points on the whole and its two parts in our DFT code, 2 runs (10 to 12 atoms): 37 to 43 s each on 16 vCPUs (AMD EPYC)."]}